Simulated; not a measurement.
{"title": "A matched pair for the selective deposition of Mo: MoCl₅, with SiMe₃(NMe₂) as the inhibitor, on oxidised TiN and on SiO₂", "precursor": "MoCl₅ [molybdenum pentachloride]", "inhibitor": "SiMe₃(NMe₂) [(dimethylamino)trimethylsilane]", "co-reactant": "H₂ [hydrogen]", "series": ["Selective deposition: MoCl₅ [molybdenum pentachloride], after SiMe₃(NMe₂) [(dimethylamino)trimethylsilane], on two surfaces. The first is each member in turn, and the second is amorphous SiO₂ with 4.1 OH per nm²", "Selective deposition: MoCl₅ [molybdenum pentachloride], after each inhibitor, on two surfaces. The first is TiN(111), with a full layer of O in the places of the next N, and H on one O in three, and the second is amorphous SiO₂ with 4.1 OH per nm²"], "method": "Plane-wave PAW DFT, on periodic slabs. Learned potentials quenched any glass and proposed the poses and paths, and r²SCAN+rVV10 refined the lowest, so it gives the structures, bond lengths and charges. The other functionals' energies are single points on those structures, with hybrids only where the slab has a gap. A lower pose or path may exist, and only a few sorts of first reaction were searched. On a layer those were up to three sorts at what is left of the surface, and one attack on the inhibitor.", "known_errors": "Such calculations failed our test of whether they predict a measured selectivity. A kinetic rule, which we fixed beforehand, turned their energies into a call of growth on one surface, on the other, or with no selectivity. It was right for 22 of 50 published cases (44%), where always saying “no selectivity” is right for 25. Of the 25 selective cases it got 6 and had 3 backwards, and it called 9 of the other 25 selective. Where all the functionals agreed it was right for 19 of 38. On 24 further cases it got 11, as does that same guess. This tests the slabs, the energies and that rule together, and says nothing of any one energy's accuracy. The simpler comparisons of rates that are given here weren't tested themselves, and neither they nor the methods' agreement should be read as a forecast of whether or where a film grows. Each surface is one small, ideal patch, which is taken to stay as it is. A rate is that of the most reactive site that was found, however scarce, so a face with few such sites can seem as reactive as one with many. Steps, grain boundaries, dirt, later reactions, the precursor's decomposition in the gas and the growth of nuclei are left out, so a ratio of first steps' rates isn't a film's selectivity. This method's transition states missed our check against measurements: r²SCAN+rVV10 put 18 of 19, mostly of small molecules on silicon and metals, lower against the gas than experiments do, and was off by 0.38 eV on average (76% of their mean size, or 3.7 decades in a rate at 250 °C), and rev-vdW-DF2 by 0.30 eV (59%). A second check judged r²SCAN+rVV10's mean errors by pass marks that we fixed beforehand. Its measurements are mostly of small molecules, and its desorptions mostly of weakly bound ones, near 200 K. The 55 free-energy barriers to desorption from metals were 22% off, mostly too high, which passes, but is no better than guessing one value for all (rev-vdW-DF2 was 30% off, mostly too low, and misses). Without Au and Ag r²SCAN+rVV10's error is 32%, which would miss. The 31 on bare oxides and graphite were 18% off, which passes (rev-vdW-DF2 was 29% off, and misses). The 20 prefactors of desorption were 1.5 decades off, mostly too high, which only just passes, but is no better than guessing one value for all. The 16 free-energy barriers to a first reaction on metals were 26% off, mostly too low, which misses (rev-vdW-DF2 was 26% off, mostly too low, and misses). The 14 free-energy barriers to a layer's decomposition on metals were 51% off, mostly too high, which misses, and is no better than guessing one value for all (rev-vdW-DF2 was 50% off, and misses). The worst was four times too high, in a perfect layer that left its fragments no free site, and 3 more layers gave no value. The 10 chances that a precursor reacts at a collision were 4.2 decades off, too high in 8, which misses, and is no better than guessing one value for all (rev-vdW-DF2 was 4.0 decades off, too high in 8, and misses). About half of those references are our estimates from the dose that saturates a face, whereas the calculation is for its best site. The 12 chances that H₂ or CH₄ reacts at a collision with a metal were 1.6 decades off, too high in 12, which passes (rev-vdW-DF2 was 1.0 decades off, too high in 10, and passes). The 43 full layers' densities were 27% off, which misses. On metals the outcome was right for 42 of 43 molecules that react on heating, and 18 of 27 that leave whole, which misses. Another 5 of its slowest cases hadn't ended. No rate was checked for a precursor of Mo, Ru or Hf, on a native oxide, or for any precursor on a layer. Our oxidised TiN ends in a closed, ordered layer, in which each O is bonded to three Ti, with no terminal OH or open Ti. In r²SCAN+rVV10 at 250 °C, eight inhibitors reacted 3 to 26 decades more slowly on it than on our amorphous TiO₂, so a real, disordered oxide on TiN may be far more reactive. The SiO₂ slab isn't in its lowest form. The values here count from the slab as it was prepared, unless they say otherwise.", "definitions": "Energies are electronic ones, in eV, with no zero-point term. A binding energy, a top and a reaction energy count from the surface and the molecule apart, and are negative where they lie lower. A reaction's top is its highest saddle, or what stands in for one, and its products may lie higher still. Its barrier is that top above the whole molecule's bound state, as it's given. No barrier was searched between that state and the gas or a path's start, so the desorption barrier is taken as the binding's size. A reaction's values are those of the site where its path was followed, and its product may lie lower at another. A table of the fastest reaction's rates takes each method's own fastest at each temperature. But on a layer each reaction's way in from the gas was followed too, and gives the top where it's the harder step. A layer's loss counts from the intact layer, with any co-reactant apart. It's that of one of the better-held molecules, so a weaker one may go sooner, and the last ones later. A method that has no value for it is given r²SCAN+rVV10's in the fates. Those and the uptakes are a freshly dosed layer's, before any co-reactant. A star marks what is bound to the surface, and ·H a molecule or ligand that has taken up a hydrogen.", "rates": {"about": "Rates are by transition-state theory, from each named method's energies on r²SCAN+rVV10's structures, with a value for each temperature. The spread is the range of the methods' logarithms. rev-vdW-DF2 and optB88-vdW are close kin, so their agreement shows little. Gases are ideal, with their translation, rigid rotation, symmetry number and spin. Calculated vibrations are r²SCAN+rVV10's harmonic ones, of the whole molecule and of the surface's light atoms that it engages. A small imaginary one counts as real, and any under 50 cm⁻¹ is raised to that. Vibrations from the clean face are r²SCAN+rVV10's harmonic ones for the same sort of state without the inhibitor, so they leave out any entropy that crowding takes. Estimated vibrations come from a rule of ours, which turns a gas's rigid motions into soft vibrations and is fitted to calculated ones, so their prefactors are only typical ones. On 919 calculated states, most of them outside that fit, it misses the free energy's thermal part by 12% on average (about 13-fold in a rate at 280 °C), and by far more with bulky ligands, so it's shifted to match a like calculated state where there is one. Every site is taken to cover 0.2 nm², to match the calculated one, to ignore its neighbours and to trap each molecule that strikes it while it's empty. Desorption follows from that by detailed balance. “At once” marks a constant over kT/h, about 10¹³ s⁻¹, where this theory fails and no spread is given. A reaction's rate is how fast an unreacted site is converted for good, if that were its only reaction. A product can fall back until its by-product leaves, or until a further step uses it up, which is assumed to take a second. Only the time that a site spends unreacted is counted, so a rate can exceed that step's. A layer's group that leaves as a molecule counts as lost only once it's in the gas. The rate includes the wait for a molecule, so it can't exceed the collisions, and methods that all reach that limit may still differ on the barrier. Tunnelling, other conformers and a weakly bound molecule's free gliding are left out, so the spread isn't the whole error. These are single steps on an ideal face, and not rates of growth.", "celsius": [250, 400, 550], "pressures_Pa": {"precursor": 10, "inhibitor": 100, "co-reactant": 100}}, "surfaces": {"oxidised TiN": {"is": "TiN(111), with a full layer of O in the places of the next N, and H on one O in three", "note": "The full, ordered layer is an idealised ending.", "work_function_eV": {"r²SCAN+rVV10": 3.53}}, "SiO₂": {"is": "amorphous SiO₂ with 4.1 OH per nm²", "note": "This is one patch of 1.5 nm² of one glass, whose sites differ from each other and from other patches'. It has strained small rings, and hollows about 5 Å deep.", "slab's_band_edges_from_the_vacuum_eV": {"r²SCAN+rVV10": {"highest_filled": -8.15, "lowest_empty": -1.93}, "HSE06-D3(BJ)": {"highest_filled": -9.09, "lowest_empty": -1.75}}}}, "precursor_on_the_clean_surfaces": {"SiO₂": {"cell": "1.45 nm², 101 atoms before the gas, 1×1 k-points and 540 eV", "whole_molecule": {"held_by": "1 bond between its Mo and the face's O and 1 hydrogen bond between its Cl and the face's H", "shortest_distances_Å": {"its Mo to the face's O": 2.28, "its Cl to the face's H": 2.11}, "bader_charge_of_the_bound_molecule_e": -0.04, "binding_energy_eV": {"r²SCAN+rVV10": -1.08, "rev-vdW-DF2": -0.9, "optB88-vdW": -1.18, "HSE06-D3(BJ)": -1.15, "spread": "0.28 eV (26%)"}, "vibrations": "calculated", "desorption": {"log10_prefactor_per_second_at_400_C": 17.6, "log10_rate_constant_per_second": {"r²SCAN+rVV10": [8.3, 10.4, 11.7], "rev-vdW-DF2": [10.0, 11.7, 12.8], "optB88-vdW": [7.4, 9.7, 11.1], "HSE06-D3(BJ)": [7.6, 9.9, 11.3], "spread": [2.6, 2.0, 1.7]}}}, "fastest_reaction_by_r²SCAN+rVV10_at_400_C": {"equation": "O–H* + MoCl₅ → O–MoCl₄* + HCl", "doubts": ["Some of these results are doubtful; see the notes after them."], "sort": "exchange of its Cl with the face's O–H", "lengths_at_its_top_Å": {"O–H, parting": 1.83, "H–Cl, forming": 1.31, "Mo–O, forming": 1.96}, "top_eV": {"r²SCAN+rVV10": -0.41, "rev-vdW-DF2": -0.31, "optB88-vdW": -0.62, "HSE06-D3(BJ)": -0.51, "spread": "0.31 eV (76%)"}, "reaction_energy_with_the_by_product_in_the_gas_eV": {"r²SCAN+rVV10": -0.2, "rev-vdW-DF2": -0.15, "optB88-vdW": -0.4, "HSE06-D3(BJ)": -0.35, "spread": "0.25 eV (125%)"}, "the_same_with_the_product_settled_to_a_lower_form_which_the_rates_do_not_use_eV": {"r²SCAN+rVV10": -0.67, "rev-vdW-DF2": -0.5, "optB88-vdW": -0.65, "HSE06-D3(BJ)": -0.72, "spread": "0.22 eV (33%)"}, "desorption_barrier_of_the_by_product_eV": {"r²SCAN+rVV10": 0.34, "rev-vdW-DF2": 0.31, "optB88-vdW": 0.4, "HSE06-D3(BJ)": 0.37, "spread": "0.09 eV (26%)"}, "vibrations": "calculated", "log10_prefactor_per_second_at_400_C": 13.3, "notes_on_the_results": {"doubts": ["Another proposed path, which might be lower, came to nothing in DFT."]}}, "log10_rate_of_the_fastest_reaction_per_site_per_second": {"r²SCAN+rVV10": [3.1, 2.3, 1.8], "rev-vdW-DF2": [2.2, 1.6, 1.2], "optB88-vdW": [4.1, 3.1], "HSE06-D3(BJ)": [3.8, 3.0, 2.4]}, "other_reactions": [{"equation": "MoCl₅ → MoCl₄* + Cl*", "no_result": "DFT followed it, but its top, its product or its rate was unsound, so its values are left out. As calculated it wasn't clearly faster than those that are given, though it might be."}]}}, "inhibitor_on_the_clean_surfaces": {"oxidised TiN": {"cell": "0.93 nm², 112 atoms before the gas, 3×3 k-points and 540 eV", "whole_molecule": {"held_by": "1 hydrogen bond between its N and the face's H", "shortest_distances_Å": {"its N to the face's H": 1.49}, "its_most_stretched_bond": "Si–N, by 3%", "bader_charge_of_the_bound_molecule_e": 0.13, "binding_energy_eV": {"r²SCAN+rVV10": -1.21, "rev-vdW-DF2": -1.12, "optB88-vdW": -1.33, "spread": "0.21 eV (17%)"}, "vibrations": "calculated", "desorption": {"log10_prefactor_per_second_at_400_C": 18.1, "log10_rate_constant_per_second": {"r²SCAN+rVV10": [7.3, 9.8, 11.3], "rev-vdW-DF2": [8.2, 10.4, 11.8], "optB88-vdW": [6.2, 8.9, 10.5], "spread": [2.0, 1.5, 1.3]}}}, "fastest_reaction_by_r²SCAN+rVV10_at_400_C": {"equation": "O–H* + SiMe₃(NMe₂) → O–SiMe₃* + HNMe₂", "doubts": ["Some of these results are doubtful; see the notes after them."], "sort": "exchange of its NMe₂ with the face's O–H", "lengths_at_its_top_Å": {"O–H, parting": 1.8, "H–N, forming": 1.02, "Si–O, forming": 1.97}, "barrier_eV": {"r²SCAN+rVV10": 1.43, "rev-vdW-DF2": 1.45, "optB88-vdW": 1.44, "spread": "0.02 eV (1%)"}, "top_eV": {"r²SCAN+rVV10": 0.22, "rev-vdW-DF2": 0.33, "optB88-vdW": 0.11, "spread": "0.22 eV (100%)"}, "reaction_energy_with_the_by_product_in_the_gas_eV": {"r²SCAN+rVV10": -0.77, "rev-vdW-DF2": -0.66, "optB88-vdW": -0.8, "spread": "0.14 eV (18%)"}, "desorption_barrier_of_the_by_product_eV": {"r²SCAN+rVV10": 0.53, "rev-vdW-DF2": 0.46, "optB88-vdW": 0.61, "spread": "0.15 eV (28%)"}, "vibrations": "calculated", "log10_prefactor_per_second_at_400_C": 9.9, "notes_on_the_results": {"doubts": ["One of its bonds parts where no saddle was located, so its saddle is that of another stage."]}}, "log10_rate_of_the_fastest_reaction_per_site_per_second": {"r²SCAN+rVV10": [-7.1, -6.2, -5.7], "rev-vdW-DF2": [-8.1, -7.0, -6.3], "optB88-vdW": [-6.1, -5.4, -5.0], "spread": [2.0, 1.6, 1.3]}}, "SiO₂": {"cell": "1.45 nm², 101 atoms before the gas, 1×1 k-points and 540 eV", "whole_molecule": {"held_by": "1 hydrogen bond between its N and the face's H", "shortest_distances_Å": {"its N to the face's H": 1.61}, "its_most_stretched_bond": "Si–N, by 3%", "bader_charge_of_the_bound_molecule_e": 0.12, "binding_energy_eV": {"r²SCAN+rVV10": -1.08, "rev-vdW-DF2": -1.06, "optB88-vdW": -1.3, "HSE06-D3(BJ)": -1.18, "ωB97M-V": -1.06, "spread": "0.24 eV (22%)"}, "vibrations": "calculated", "desorption": {"log10_prefactor_per_second_at_400_C": 18.2, "log10_rate_constant_per_second": {"r²SCAN+rVV10": [8.8, 10.9, 12.2], "rev-vdW-DF2": [9.0, 11.1, 12.4], "optB88-vdW": [6.7, 9.3, 10.9], "HSE06-D3(BJ)": [7.9, 10.2, 11.7], "ωB97M-V": [9.1, 11.1, 12.4], "spread": [2.4, 1.8, 1.5]}}}, "fastest_reaction_by_r²SCAN+rVV10_at_400_C": {"equation": "O–H* + SiMe₃(NMe₂) → O–SiMe₃* + HNMe₂", "doubts": ["Some of these results are doubtful; see the notes after them."], "sort": "exchange of its NMe₂ with the face's O–H", "lengths_at_its_top_Å": {"O–H, parting": 2.16, "H–N, forming": 1.02, "Si–O, forming": 1.93}, "barrier_eV": {"r²SCAN+rVV10": 0.45, "rev-vdW-DF2": 0.48, "optB88-vdW": 0.43, "HSE06-D3(BJ)": 0.54, "ωB97M-V": 0.38, "spread": "0.16 eV (36%)"}, "top_eV": {"r²SCAN+rVV10": -0.64, "rev-vdW-DF2": -0.59, "optB88-vdW": -0.87, "HSE06-D3(BJ)": -0.64, "ωB97M-V": -0.68, "spread": "0.28 eV (44%)"}, "reaction_energy_with_the_by_product_in_the_gas_eV": {"r²SCAN+rVV10": -0.99, "rev-vdW-DF2": -0.92, "optB88-vdW": -1.02, "HSE06-D3(BJ)": -1.01, "ωB97M-V": -1.0, "spread": "0.10 eV (10%)"}, "desorption_barrier_of_the_by_product_eV": {"r²SCAN+rVV10": 0.51, "rev-vdW-DF2": 0.47, "optB88-vdW": 0.66, "HSE06-D3(BJ)": 0.54, "ωB97M-V": 0.54, "spread": "0.19 eV (37%)"}, "vibrations": "calculated", "log10_prefactor_per_second_at_400_C": 12.1, "notes_on_the_results": {"doubts": ["An approximate top stands in for its transition state, so its rate is rough.", "Its top is a saddle that a separate search of ours found, and wasn't converged again here."]}}, "log10_rate_of_the_fastest_reaction_per_site_per_second": {"r²SCAN+rVV10": [3.3, 2.4, 1.7], "rev-vdW-DF2": [2.8, 2.0, 1.4], "optB88-vdW": [5.1, 4.1, 3.2], "HSE06-D3(BJ)": [3.3, 2.3, 1.7], "ωB97M-V": [2.6, 2.0]}}}, "inhibitor_layers": {"oxidised TiN": {"no_layer": "No layer was built, since by r²SCAN+rVV10 the whole molecule leaves within a second even at 100 °C, and no reaction that was found would leave a lasting product within an hour at 1 kPa and up to 400 °C."}, "SiO₂": {"form": "a layer of SiC₃H₉ from SiMe₃(NMe₂), held by Si–O bonds, in place of some of the face's H (SiMe₃(NMe₂) + H* → SiC₃H₉* + C₂H₇N)", "molecules_in_the_cell": 4, "molecules_per_nm2": 2.8, "height_Å": 3.1, "bonds_to_the_face": {"Si–O": {"for_each_molecule": 1.0, "mean_Å": 1.67}}, "share_of_the_face_hidden_from_above": 0.79, "widest_opening_from_above_Å": 3.2, "widest_opening_with_one_missing_Å": 5.1, "face's_protons_left_in_the_cell": {"O–H": 2}, "energy_of_adding_the_first_eV": {"r²SCAN+rVV10": -1.06, "rev-vdW-DF2": -0.97, "optB88-vdW": -1.11, "HSE06-D3(BJ)": -1.12, "ωB97M-V": -1.06, "spread": "0.15 eV (14%)"}, "loss_by_heat": {"equation": "C₃H₉OSi* + H* → C₃H₁₀OSi", "doubts": ["Some of these results are doubtful; see the notes after them."], "top_eV": {"r²SCAN+rVV10": 1.49, "rev-vdW-DF2": 1.39, "optB88-vdW": 1.46, "HSE06-D3(BJ)": 1.59, "ωB97M-V": 1.52, "spread": "0.20 eV (13%)"}, "reaction_energy_with_the_by_product_in_the_gas_eV": {"r²SCAN+rVV10": 2.16, "rev-vdW-DF2": 1.95, "optB88-vdW": 2.21, "HSE06-D3(BJ)": 2.31, "ωB97M-V": 2.17, "spread": "0.36 eV (17%)"}, "vibrations": "calculated and estimated", "log10_rate_per_molecule_per_second": {"r²SCAN+rVV10": [-1.4, 2.0, 4.1], "rev-vdW-DF2": [-0.4, 2.7, 4.7], "optB88-vdW": [-1.5, 2.2, 4.3], "HSE06-D3(BJ)": [-2.5, 1.3, 3.5], "ωB97M-V": [-1.7, 1.8, 3.9], "spread": [2.1, 1.4, 1.2]}, "notes_on_the_results": {"doubts": ["Its top has no imaginary vibration among the atoms that were moved, so it's very flat, or needs more of the face to move.", "A path with a saddle 0.28 eV lower was passed over, for its poorer product or its other stages.", "The step C₃H₉OSi* + H* → C₃H₁₀OSi uses up a cell's 2 remaining acidic H, so by itself it can take at most 2 of its 4 molecules, and only thins the layer.", "The layer is crowded, in that its weakest molecule gains 0.4 eV less than a lone one in r²SCAN+rVV10. Any one molecule's loss can relieve that, so a fast loss may only thin the layer."]}}, "loss_by_H₂": {"equation": "C₃H₉Si* + H₂ → C₃H₁₀Si + H*", "doubts": ["Some of these results are doubtful; see the notes after them."], "top_eV": {"r²SCAN+rVV10": 2.46, "rev-vdW-DF2": 2.38, "optB88-vdW": 2.44, "HSE06-D3(BJ)": 2.45, "ωB97M-V": 2.59, "spread": "0.21 eV (9%)"}, "reaction_energy_with_the_by_product_in_the_gas_eV": {"rev-vdW-DF2": 1.13, "optB88-vdW": 1.4, "HSE06-D3(BJ)": 1.21, "ωB97M-V": 1.29}, "vibrations": "calculated", "log10_rate_per_molecule_per_second": {"rev-vdW-DF2": [-19.4, -14.2, -10.9], "optB88-vdW": [-20.0, -14.7, -11.3], "HSE06-D3(BJ)": [-14.7, -11.3], "ωB97M-V": [-21.4, -15.8, -12.2]}, "notes_on_the_results": {"doubts": ["The layer is crowded, in that its weakest molecule gains 0.4 eV less than a lone one in r²SCAN+rVV10. Any one molecule's loss can relieve that, so a fast loss may only thin the layer."]}}}}, "precursor_on_a_full_layer": {"SiO₂": {"note": "These take the layer as given, though r²SCAN+rVV10 doesn't show it to stay at 400 or 550 °C.", "cell": "1.45 nm², with 149 atoms in the slab and its layer, 1×1 k-points and a cutoff of 540 eV", "not_searched": ["The clean face's reaction MoCl₅ → MoCl₄* + Cl* wasn't searched here."], "whole_molecule": {"held_by": "no bond or hydrogen bond, going by distances", "shortest_distances_Å": {"its Cl to an inhibitor's H": 2.87}, "height_of_its_Mo_above_the_undisturbed_layer's_highest_heavy_atom_Å": 1.3, "bader_charge_of_the_bound_molecule_e": -0.01, "binding_energy_eV": {"r²SCAN+rVV10": -0.56, "rev-vdW-DF2": -0.51, "optB88-vdW": -0.76, "HSE06-D3(BJ)": -0.73, "spread": "0.25 eV (45%)"}, "vibrations": "estimated", "desorption": {"log10_rate_constant_per_second": {"r²SCAN+rVV10": [12.5, "at once", "at once"], "rev-vdW-DF2": [13.0, "at once", "at once"], "optB88-vdW": [10.6, 12.0, 12.8], "HSE06-D3(BJ)": [10.9, 12.2, 12.9], "spread": [2.4, null, null]}}}, "fastest_reaction_by_r²SCAN+rVV10_at_400_C": {"equation": "O–[C₃H₉Si]* + MoCl₅ → O–MoCl₄* + [C₃H₉Si]Cl, where the inhibitor's group is in square brackets", "sort": "an attack across the Si–O bond that anchors the inhibitor", "lengths_at_its_top_Å": {"Si–O, parting": 2.84, "Si–Cl, forming": 3.61, "Mo–O, forming": 1.97}, "barrier_eV": {"r²SCAN+rVV10": 1.67, "rev-vdW-DF2": 1.73, "optB88-vdW": 1.61, "HSE06-D3(BJ)": 1.74, "spread": "0.13 eV (8%)"}, "top_eV": {"r²SCAN+rVV10": 1.11, "rev-vdW-DF2": 1.22, "optB88-vdW": 0.86, "HSE06-D3(BJ)": 1.01, "spread": "0.36 eV (32%)"}, "reaction_energy_with_the_by_product_in_the_gas_eV": {"r²SCAN+rVV10": 0.11, "rev-vdW-DF2": 0.23, "optB88-vdW": 0.24, "HSE06-D3(BJ)": 0.0, "spread": "0.24 eV (218%)"}, "desorption_barrier_of_the_by_product_eV": {"r²SCAN+rVV10": 0.28, "rev-vdW-DF2": 0.19, "optB88-vdW": 0.57, "HSE06-D3(BJ)": 0.31, "spread": "0.38 eV (136%)"}, "vibrations": "estimated", "log10_prefactor_per_second_at_400_C": 12.2}, "log10_rate_of_the_fastest_reaction_per_site_per_second": {"r²SCAN+rVV10": [-12.0, -9.5, -7.8], "rev-vdW-DF2": [-13.1, -10.3, -8.5], "optB88-vdW": [-9.6, -7.6, -6.3], "HSE06-D3(BJ)": [-11.1, -8.7, -7.2], "spread": [3.5, 2.7, 2.2]}, "other_reactions": [{"equation": "O–H* + MoCl₅ → O–MoCl₄* + HCl", "doubts": ["Some of these results are doubtful; see the notes after them."], "r²SCAN+rVV10": {"top_eV": 1.68, "reaction_energy_with_the_by_product_in_the_gas_eV": 0.57}, "notes_on_the_results": {"doubts": ["Its saddle wasn't followed down to the reactants and the products."]}}]}}, "precursor_on_a_layer_with_one_molecule_missing": {"SiO₂": {"note": "These take the layer as given, though r²SCAN+rVV10 doesn't show it to stay at 400 or 550 °C.", "cell": "1.45 nm², with 137 atoms in the slab and its layer, 1×1 k-points and a cutoff of 540 eV", "not_searched": ["The clean face's reaction MoCl₅ → MoCl₄* + Cl* wasn't searched here."], "whole_molecule": {"held_by": "no bond or hydrogen bond, going by distances", "shortest_distances_Å": {"its Cl to the face's Si": 3.53}, "height_of_its_Mo_above_the_undisturbed_layer's_highest_heavy_atom_Å": 0.4, "bader_charge_of_the_bound_molecule_e": 0.0, "binding_energy_eV": {"r²SCAN+rVV10": -0.66, "rev-vdW-DF2": -0.58, "optB88-vdW": -0.86, "HSE06-D3(BJ)": -0.81, "spread": "0.28 eV (42%)"}, "vibrations": "estimated", "desorption": {"log10_prefactor_per_second_at_400_C": 16.5, "log10_rate_constant_per_second": {"r²SCAN+rVV10": [11.6, 12.7, "at once"], "rev-vdW-DF2": [12.4, "at once", "at once"], "optB88-vdW": [9.6, 11.2, 12.2], "HSE06-D3(BJ)": [10.1, 11.6, 12.5], "spread": [2.8, null, null]}}}, "fastest_reaction_by_r²SCAN+rVV10_at_400_C": {"equation": "O–H* + MoCl₅ → O–MoCl₄* + HCl", "sort": "exchange of its Cl with the face's O–H", "lengths_at_its_top_Å": {"O–H, parting": 1.31, "H–Cl, forming": 1.47, "Mo–O, forming": 1.99}, "barrier_eV": {"r²SCAN+rVV10": 0.84, "rev-vdW-DF2": 0.98, "optB88-vdW": 0.98, "HSE06-D3(BJ)": 1.0, "spread": "0.16 eV (19%)"}, "top_eV": {"r²SCAN+rVV10": 0.18, "rev-vdW-DF2": 0.41, "optB88-vdW": 0.12, "HSE06-D3(BJ)": 0.19, "spread": "0.29 eV (161%)"}, "reaction_energy_with_the_by_product_in_the_gas_eV": {"r²SCAN+rVV10": 0.12, "rev-vdW-DF2": 0.32, "optB88-vdW": 0.11, "HSE06-D3(BJ)": 0.03, "spread": "0.29 eV (242%)"}, "vibrations": "calculated and from the clean face and estimated", "log10_prefactor_per_second_at_400_C": 12.1, "notes_on_the_results": {"doubts": ["In DFT its products didn't keep the equation's bonds while they lay together on the surface, so only their energy apart is given."]}}, "log10_rate_of_the_fastest_reaction_per_site_per_second": {"r²SCAN+rVV10": [-2.1, -1.8, -1.5], "rev-vdW-DF2": [-4.3, -3.5, -3.0], "optB88-vdW": [-1.5, -1.3, -1.2], "HSE06-D3(BJ)": [-2.2, -1.9, -1.6], "spread": [2.8, 2.2, 1.8]}, "other_reactions": [{"equation": "O–[C₃H₉Si]* + MoCl₅ → O–MoCl₄* + [C₃H₉Si]Cl, where the inhibitor's group is in square brackets", "doubts": ["Some of these results are doubtful; see the notes after them."], "r²SCAN+rVV10": {"top_eV": 1.19, "reaction_energy_with_the_by_product_in_the_gas_eV": -0.05}, "notes_on_the_results": {"doubts": ["Its saddle wasn't followed down to the reactants and the products."]}}]}}, "comparison": {"about": "These are calculated steps on ideal slabs, and no forecast of whether or where a film grows, even where the methods agree. A rule that we built on such steps called 22 of 50 published cases of selective deposition rightly (44%), where always saying “no selectivity” gets 25. What follows comes from the same states as the rates above. The precursor's uptake is how often an empty site gains it for at least a second. Where the bound molecule stays that long, every collision is assumed to count, less any that a calculated saddle before that state turns back. Otherwise it's the collisions times the chance of its likeliest reaction that leaves its central atom there. It has a range where a product can fall back or carry that atom off, or where the whole molecule, if it ignored its neighbours, would fill most sites but leaves within a second, as the further step that uses that state up takes a second or no time. Where r²SCAN+rVV10 has a by-product leave within that second, its calculated exit is the further step, and gives no range. By our own criterion the inhibitor stays where a lone molecule takes the layer's form within 100 s at 100 Pa, and then can't return to the gas within a second. A form that loses an H to a metal, or an acidic one to a bare metallic nitride's N or a metal's adsorbed O (whose hop to the metal is assumed), stays instead unless it's over 0.2 eV uphill in free energy, with that H adsorbed or gone as H₂ at 0.1 Pa, and always where we lack the H's energy. The layer is then taken to be complete, unless heat removes one of its molecules, or takes one over the top of a scission on a metal (other than a β hydrogen's), within a second, which may only thin it, and the precursor then has no rate. Nor has it where a form that wouldn't last crosses such a top, or loses one of two fragments other than H, sooner than it returns to the gas. Otherwise, where no form stays the surface is taken to be clean, though a few molecules may still break there, and where only another form does, whose layer wasn't calculated, the precursor has no rate. A layer is full by our own cut-off on what a further molecule gains, and a missing molecule's site is as it was before the inhibitor came. Further bonds, cross-links and reactions of a molecule's leftover ligands are left out, and only a few sorts of loss were searched. A form that has given off a by-product is assumed not to return, though on a hydroxylated oxide it might, by taking a neighbouring OH's proton.", "the_inhibitor's_fate": {"oxidised TiN": {"r²SCAN+rVV10": ["reacts too slowly to stay", "reacts too slowly to stay", "reacts too slowly to stay"], "rev-vdW-DF2": ["reacts too slowly to stay", "reacts too slowly to stay", "reacts too slowly to stay"], "optB88-vdW": ["reacts too slowly to stay", "reacts too slowly to stay", "reacts too slowly to stay"]}, "SiO₂": {"r²SCAN+rVV10": ["stays", "is thinned by heat", "is thinned by heat"], "rev-vdW-DF2": ["stays", "is thinned by heat", "is thinned by heat"], "optB88-vdW": ["stays", "is thinned by heat", "is thinned by heat"], "HSE06-D3(BJ)": ["stays", "is thinned by heat", "is thinned by heat"], "ωB97M-V": ["stays", "is thinned by heat", "is thinned by heat"]}}, "log10_of_the_precursor's_uptake_on_oxidised TiN_over_that_on_SiO₂": {"without the inhibitor": {"r²SCAN+rVV10": [1.0, 1.8, 2.2], "rev-vdW-DF2": [2.0, 2.5, 2.8], "optB88-vdW": [0.0, 0.4, 1.0], "spread": [2.0, 2.1, 1.8]}}, "at_400_C": {"the inhibitor": "By r²SCAN+rVV10, on oxidised TiN the inhibitor reacts too slowly to stay, and on SiO₂ it is thinned by heat. On oxidised TiN that is the result of our closed, ordered layer of O, and a disordered oxide may well take the inhibitor up. On SiO₂ the inhibitor's own barrier is rough, as its top is no saddle. On SiO₂ heat removes a better-held molecule of the layer in very roughly 10^-2 s (C₃H₉OSi* + H* → C₃H₁₀OSi, +2.2 eV), but that uses up the acidic H, and so only thins it. What that leaves can differ from the calculated gap.", "without the inhibitor": "By r²SCAN+rVV10, on oxidised TiN the precursor is taken up by reacting (O–H* + MoCl₅ → O–MoCl₄* + HCl), at about 10^4 s⁻¹. On SiO₂ the precursor is taken up by reacting (O–H* + MoCl₅ → O–MoCl₄* + HCl), at about 10^2 s⁻¹. On SiO₂ that reaction may have an easier way than the one that is given, so the rate may be too low. Its calculated uptake is at least tenfold faster on oxidised TiN by r²SCAN+rVV10 and rev-vdW-DF2, but within tenfold on the two by optB88-vdW. It's over 1 s⁻¹ on both by all 3 methods."}}}